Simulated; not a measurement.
{"material": "amorphous Hf₆₆Si₂₁Al₁₃ oxynitride with 10% N", "family": "amorphous high-κ oxides", "design": {"base": "Hf", "second": "Al", "second_percent": 13, "third": "Si", "third_percent": 21, "fourth": null, "fourth_percent": 0, "nitrogen": 10}, "nominal_atomic_percent": {"Al": 4.57, "Hf": 23.22, "N": 6.48, "O": 58.34, "Si": 7.39}, "method": "One cell of this glass, which learned potentials quenched from the melt and DFT then relaxed. One cell's values scatter about the glass's. Springs kept the hot anions from pairing. So fast a quench leaves more disorder than a real glass has, and the composition may really crystallise or unmix. VASP then calculated the cells in r²SCAN+rVV10 at one k-point, without spin. A cell counts as relaxed if no force is over 0.15 eV/Å. A learned potential proposes how the ions follow a strain or a field, and directions in which it slides are pinned. That can leave one cell's modulus a fifth too high. The moduli are Voigt's averages, an upper bound. Neighbours are counted within 1.32 times the cation's usual distance to its three nearest anions, and their means are over the cations. The mean bond length averages each kind of bond's median. The formation energy is from the elements' crystals and molecules, whose runs had their own cutoff and k-meshes, with no correction. The electrons' responses are plain r²SCAN's. The spectrum is of independent electrons on a finer mesh, with the empty bands raised by HSE06's shift. Tauc's line is fitted where α is 30,000 to 200,000 per cm, and no gap is given where it ends well below the cells' lowest transitions. The index is at 633 nm, from ε∞ in a finite field, with that spectrum's dispersion.", "check_against_measurements": {"summary": "Against measurements on dense films and bulk glasses of oxides and oxynitrides, this method's mean error, and its root-mean-square error in a change, were: density 1% low and 5% (45 cases); Young's modulus 18% low and 21% (29 cases); index 1% high and 3% (34 cases); dielectric constant κ 3% low and 37% (76 cases); Tauc gap 13% low and 23% (31 cases, and 1 with no value). Over amorphous materials of all sorts, they were 1% high and 2% for 50 bond lengths, and 1% high and 13% for 53 coordination numbers. No formation energy or thermal conductivity was compared.", "properties": {"density": {"bar": "met", "least_change_taken_as_resolved": "12%"}, "Young's modulus": {"bar": "missed, with an error in a change of 21% (23% among films), against a bar of 11% and 64% for predicting no change", "least_change_taken_as_resolved": "26%"}, "refractive index": {"bar": "missed, with an error in a change of 4.1% among films, against a bar of 3.5% and 19% for predicting no change", "least_change_taken_as_resolved": "7%"}, "dielectric constant κ": {"bar": "missed, with an error in a change of 37% (45% among films), against a bar of 15% and 90% for predicting no change", "least_change_taken_as_resolved": "57%"}, "Tauc gap": {"bar": "missed, with an error in a change of 23%, against a bar of 9% and 39% for predicting no change", "least_change_taken_as_resolved": "26%"}, "mean bond length": {"bar": "missed, with an error in a change of 2.7% among films, against a bar of 2% and 22% for predicting no change", "least_change_taken_as_resolved": "4%"}, "mean coordination number": {"bar": "missed, with an error in a change of 13% (15% among films), against a bar of 10% and 69% for predicting no change", "least_change_taken_as_resolved": "17%"}}}, "atoms_in_the_cell": {"Al": 5, "Hf": 23, "N": 7, "O": 59, "Si": 8}, "density_g_per_cm3": 7.185, "youngs_modulus_gpa": 101.073, "mean_coordination": 5.417, "mean_bond_length_angstrom": 1.997, "formation_energy_ev_per_atom": -3.227, "static_dielectric_constant": 14.625, "refractive_index": 1.979, "tauc_gap_ev": 4.661, "bulk_modulus_gpa": 79.491, "shear_modulus_gpa": 39.234, "electronic_dielectric_constant": 3.8, "hse06_gap_between_levels_at_gamma_ev": 4.648, "failures": [], "structure_from_the_learned_potential": {"cubic_cell_side_angstrom": 10.858, "positions_angstrom": {"Al": [[8.329, 2.496, 4.033], [8.287, 5.812, 2.595], [6.765, 6.423, 5.444], [3.406, 0.134, 10.4], [6.069, 10.783, 8.823]], "Hf": [[4.533, 4.49, 6.609], [1.069, 8.976, 4.851], [2.585, 2.435, 4.865], [10.637, 4.226, 7.051], [2.02, 1.791, 7.79], [1.703, 0.428, 2.373], [2.956, 8.281, 1.76], [8.056, 7.178, 0.019], [10.316, 1.166, 5.427], [8.119, 9.625, 4.833], [3.477, 3.149, 1.196], [1.671, 5.957, 4.212], [0.818, 5.638, 0.828], [5.245, 0.492, 3.11], [5.448, 6.215, 2.157], [4.641, 7.797, 9.8], [7.887, 2.268, 7.554], [10.502, 8.522, 2.055], [10.081, 9.924, 7.608], [9.396, 0.22, 0.179], [4.582, 8.2, 5.126], [5.946, 4.604, 9.443], [6.471, 1.765, 0.204]], "N": [[1.478, 9.237, 2.896], [2.323, 4.534, 0.047], [4.061, 5.013, 8.612], [4.701, 4.353, 2.568], [7.496, 0.214, 1.136], [8.78, 8.946, 3.108], [9.359, 3.343, 8.397]], "O": [[8.825, 7.11, 9.063], [6.568, 9.905, 3.252], [2.471, 1.138, 0.626], [5.57, 0.544, 7.244], [0.91, 2.693, 6.059], [4.812, 10.321, 4.937], [2.3, 6.381, 2.437], [10.204, 2.408, 3.652], [8.976, 8.949, 0.571], [1.161, 9.089, 7.105], [6.271, 3.598, 7.699], [2.938, 7.887, 8.759], [4.477, 7.75, 3.199], [0.304, 0.771, 7.329], [1.406, 3.99, 8.256], [8.878, 2.87, 5.796], [3.621, 9.295, 0.083], [9.546, 6.634, 1.647], [3.846, 9.325, 6.907], [4.601, 2.125, 4.328], [0.561, 4.629, 2.583], [9.81, 2.143, 10.828], [5.03, 6.44, 6.007], [1.069, 7.651, 0.686], [7.864, 5.996, 6.707], [6.694, 8.248, 1.212], [10.122, 10.175, 9.475], [7.199, 5.651, 1.211], [2.381, 2.442, 2.84], [10.763, 10.678, 1.555], [7.003, 6.306, 3.685], [10.412, 6.155, 7.258], [7.641, 3.49, 10.381], [3.455, 2.877, 6.784], [8.665, 0.408, 6.936], [8.433, 0.756, 4.395], [7.412, 1.033, 9.228], [2.997, 2.491, 9.377], [8.811, 4.318, 3.332], [2.592, 10.662, 8.775], [0.022, 4.773, 4.964], [5.891, 9.102, 9.051], [2.559, 7.564, 5.173], [1.245, 0.675, 4.396], [3.624, 10.414, 2.519], [4.952, 1.683, 1.561], [6.78, 2.547, 3.235], [2.913, 4.538, 5.023], [10.099, 4.793, 10.662], [5.964, 4.235, 5.101], [2.934, 0.702, 6.224], [0.128, 7.416, 4.106], [5.042, 0.682, 10.035], [6.617, 8.268, 5.413], [8.964, 8.394, 6.787], [10.213, 9.968, 5.322], [5.125, 3.471, 10.782], [6.321, 6.531, 9.773], [4.247, 6.869, 0.702]], "Si": [[9.301, 3.496, 10.103], [2.735, 4.142, 9.302], [7.578, 9.482, 1.931], [8.975, 6.901, 7.466], [4.358, 10.834, 6.384], [5.498, 3.453, 3.75], [2.533, 9.196, 7.963], [10.384, 4.013, 3.622]]}}, "structure_relaxed_by_dft": {"cubic_cell_side_angstrom": 10.837, "positions_angstrom": {"Al": [[8.321, 2.49, 4.029], [8.286, 5.781, 2.569], [6.719, 6.302, 5.405], [3.414, 0.145, 10.377], [6.092, 10.767, 8.835]], "Hf": [[4.507, 4.488, 6.606], [1.092, 8.999, 4.836], [2.585, 2.433, 4.862], [10.593, 4.197, 7.021], [2.008, 1.793, 7.781], [1.673, 0.443, 2.365], [2.975, 8.286, 1.759], [8.057, 7.152, 0.005], [10.299, 1.144, 5.427], [8.103, 9.569, 4.833], [3.452, 3.144, 1.191], [1.663, 5.97, 4.203], [0.801, 5.664, 0.824], [5.268, 0.488, 3.101], [5.458, 6.219, 2.123], [4.645, 7.774, 9.779], [7.855, 2.241, 7.541], [10.489, 8.528, 2.042], [10.06, 9.885, 7.605], [9.335, 0.21, 0.17], [4.606, 8.197, 5.115], [5.93, 4.59, 9.423], [6.449, 1.787, 0.235]], "N": [[1.476, 9.241, 2.86], [2.3, 4.539, 0.05], [4.043, 5.021, 8.599], [4.681, 4.363, 2.566], [7.426, 0.209, 1.173], [8.761, 8.923, 3.088], [9.343, 3.295, 8.388]], "O": [[8.806, 7.137, 9.016], [6.532, 9.82, 3.261], [2.465, 1.131, 0.628], [5.581, 0.573, 7.265], [0.906, 2.676, 6.042], [4.872, 10.331, 4.953], [2.27, 6.387, 2.417], [10.204, 2.381, 3.65], [8.915, 8.948, 0.564], [1.164, 9.08, 7.094], [6.25, 3.585, 7.678], [2.933, 7.869, 8.746], [4.473, 7.722, 3.188], [0.307, 0.749, 7.31], [1.387, 3.973, 8.228], [8.873, 2.868, 5.804], [3.648, 9.292, 0.081], [9.545, 6.621, 1.637], [3.849, 9.322, 6.892], [4.611, 2.144, 4.329], [0.576, 4.615, 2.562], [9.721, 2.155, 0.056], [4.992, 6.426, 6.0], [1.063, 7.669, 0.664], [7.843, 5.949, 6.683], [6.663, 8.187, 1.206], [10.147, 10.154, 9.473], [7.206, 5.615, 1.182], [2.362, 2.446, 2.846], [10.718, 10.679, 1.545], [6.993, 6.27, 3.645], [10.389, 6.131, 7.241], [7.601, 3.5, 10.338], [3.439, 2.874, 6.785], [8.648, 0.391, 6.94], [8.386, 0.751, 4.415], [7.445, 1.019, 9.253], [2.981, 2.494, 9.375], [8.813, 4.294, 3.32], [2.602, 10.649, 8.759], [0.03, 4.765, 4.948], [5.897, 9.088, 9.03], [2.566, 7.578, 5.15], [1.255, 0.635, 4.405], [3.627, 10.396, 2.541], [4.922, 1.686, 1.569], [6.779, 2.561, 3.213], [2.903, 4.539, 5.025], [10.048, 4.807, 10.629], [5.985, 4.275, 5.089], [2.943, 0.71, 6.213], [0.139, 7.436, 4.087], [5.048, 0.697, 10.021], [6.623, 8.181, 5.385], [8.939, 8.369, 6.73], [10.19, 9.935, 5.31], [5.098, 3.47, 10.767], [6.321, 6.516, 9.753], [4.22, 6.853, 0.688]], "Si": [[9.266, 3.49, 10.089], [2.708, 4.148, 9.287], [7.538, 9.438, 1.934], [8.948, 6.88, 7.421], [4.375, 0.0, 6.389], [5.497, 3.471, 3.738], [2.536, 9.182, 7.95], [10.39, 3.99, 3.603]]}}, "run_times": ["melt and quench on the learned potential PET-MAD-S 1.6 (with VASP's single points, to correct its pressure), 6 runs (97 to 102 atoms): 4,451 to 5,090 s each on 4 vCPUs (AMD EPYC, Intel Xeon).", "r²SCAN+rVV10 relaxation in VASP, 6 runs (97 to 102 atoms): 380 to 642 s each on 16 vCPUs (AMD EPYC, Intel Xeon).", "r²SCAN response to a field in VASP, 4 runs (97 to 102 atoms): 726 to 1,857 s each on 16 vCPUs (AMD EPYC, Intel Xeon).", "r²SCAN+rVV10 force constants in VASP, 4 runs (97 to 102 atoms): 459 to 781 s each on 16 vCPUs (AMD EPYC, Intel Xeon).", "r²SCAN+rVV10 elastic constants in VASP, 6 runs (97 to 102 atoms): 618 to 1,461 s each on 16 vCPUs (AMD EPYC, Intel Xeon).", "HSE06 levels in VASP, 4 runs (97 to 102 atoms): 114 to 196 s each on 16 vCPUs (AMD EPYC, Intel Xeon).", "r²SCAN optical spectrum in VASP, 4 runs (97 to 102 atoms): 599 to 973 s each on 16 vCPUs (AMD EPYC, Intel Xeon)."]}